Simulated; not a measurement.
{"formula": "CaV2O4", "space_group": "C222_1", "property": "electric field gradients and quadrupole couplings", "method": {"name": "r²SCAN+U (U = 1 eV on V)", "program": "dft", "known_error": "In our tests on 74 crystals, none a known magnet or with a U, 83 quadrupole couplings lay typically 10% from the measured ones, but small ones can be far off, and in four salts with nearly degenerate d orbitals Fe's Mössbauer splittings were mostly 1.6 to 3 times too large."}, "notes": ["The gradients are for atoms at rest. Vzz is the tensor's principal value of largest size. A coupling is the size of eQVzz/h, for the isotope's tabulated quadrupole moment Q (Stone, IAEA, INDC(NDS)-0833, 2021). A site's number counts its element's sites in the structure's order.", "The gradients are those of the magnetic state, whose order, uneven filling of the orbitals or slight distortion can give a site a gradient or an asymmetry that the structure's symmetry forbids. Where it makes a site's atoms differ, the largest is given. An NQR line leaves out the hyperfine field of that order, which would split it.", "The remaining notes are on the crystal's structure and ground state.", "In our tests on oxides, the gap in r²SCAN with a U missed measured ones by 0.5 eV on average, and was about as often too wide as too narrow.", "r²SCAN+U can choose the wrong magnetic order, or give one to a crystal that really has none.", "With a U, an order of the d orbitals can distort a crystal far more than it really does."], "caution": "Some of these results are doubtful; see the notes after them.", "structure": {"cell": {"a": 3.031, "b": 9.789, "c": 9.98}, "sites": [["Ca", "4b", 0, 0.1142, 0.25], ["V", "8c", 0.0014, 0.3678, 0.0687], ["O", "4a", 0.9737, 0, 0], ["O", "4b", 0, 0.4363, 0.25], ["O", "8c", 0.0108, 0.2686, 0.8929]], "relaxed_in": "r²SCAN+U (U = 1 eV on V)", "starting_structure": "a calculated one from the Open Quantum Materials Database"}, "values": {"sites": {"Ca": {"Vzz_1e21_V_per_m2": 2.34, "asymmetry": 0.09, "isotope": "43Ca", "quadrupole_coupling_size_MHz": 2.31, "highest_NQR_line_MHz": 0.495}, "V": {"Vzz_1e21_V_per_m2": 5.81, "asymmetry": 0.74, "Vzz_axis": "towards a neighbouring O", "isotope": "51V", "quadrupole_coupling_size_MHz": 7.3, "highest_NQR_line_MHz": 1.47}, "O1": {"Vzz_1e21_V_per_m2": -2.63, "asymmetry": 0.45, "isotope": "17O", "quadrupole_coupling_size_MHz": 1.63, "highest_NQR_line_MHz": 0.471}, "O2": {"Vzz_1e21_V_per_m2": -2.46, "asymmetry": 0.97, "isotope": "17O", "quadrupole_coupling_size_MHz": 1.53, "highest_NQR_line_MHz": 0.405}, "O3": {"Vzz_1e21_V_per_m2": -2.03, "asymmetry": 0.49, "isotope": "17O", "quadrupole_coupling_size_MHz": 1.26, "highest_NQR_line_MHz": 0.361}}}, "ground_state": {"method": "r²SCAN+U", "program": "dft", "energy_above_hull_meV_per_atom": 9, "magnetic_order": "antiferromagnetic"}, "notes_on_the_results": {"notes": ["By Löwdin's projections, V's d orbitals hold 3.32 electrons, and dxy + dx²−y² − (dxz + dyz)/2 − dz² is +0.35, with z along the axis of Vzz. These counts move charge from anions to cations, so they compare only between sites with like neighbours, and to about 0.03 electron. A positive imbalance makes Vzz more positive, but uneven p orbitals, which aren't counted, often outweigh it.", "Where the asymmetry is near 1, Vzz's sign and axis say little.", "The remaining notes are on the crystal's structure and ground state.", "The crystal's relaxation began in space group Cmcm with 14 atoms in the primitive cell, and didn't keep that symmetry.", "The crystal lies 9 meV per atom above another structure of this formula, one from the Materials Project in space group P2_1/c.", "The electrons with a U may settle in several states, and this is the lowest that a search found in this cell."]}, "run_times": {"this_property": ["r²SCAN+U single point with electric field gradients (28 atoms, 120 k-points, spin-polarised): 76 s on 16 vCPUs (AMD EPYC).", "r²SCAN+U single point (28 atoms, 120 k-points, spin-polarised): 1.9 min on 16 vCPUs (AMD EPYC).", "Together these used 51 vCPU-minutes."]}}